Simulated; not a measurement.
{"property": "how strain changes a point defect's energies", "host": "B2 RuAl", "formula": "RuAl", "defect": "Mn on a site of Al", "symbol": "Mn_Al", "method": "Plane-wave PAW DFT, in a supercell of 128 sites with 6×6×6 k-points, Methfessel–Paxton smearing of 0.2 eV and the defect's own symmetry, at 0 K and without vibrations, dispersion or spin–orbit coupling. It started on that site and was rattled and relaxed, and no other site was searched. PBEsol relaxed the atoms to 0.005 eV/Å without strain, and to 0.01 at each strain of the series. r²SCAN and RPBE each moved the atoms again, without strain. Each method has its own lattice and elastic constants, and its cutoff's middle is 390 eV in PBEsol, 570 eV in r²SCAN and 390 eV in RPBE. Each relaxed cell was searched for lower electronic states of that symmetry. A strained one starts from the unstrained structure and magnetic order, so another form may come lower under strain. Dipoles come from the stress less the perfect supercell's, averaged over the defect's own symmetry.", "known_error": "On about 4×4×4 k-points the main method (PBEsol, or RPBE in Fe, Co and Ni) missed 63 measured volumes of solutes and vacancies in elemental metals by just over 25% of their mean size on average, with every clear sign right, which narrowly fails a mark that was set beforehand. It was worst in iron and for both vacancies that were checked, whose contractions came out about twice the measured ones. No compound was checked. The series' departures from straight lines depend on the k-mesh, and are unsure.", "definitions": "Strain and stress are positive in tension. The conventional cell's a lies along x and its b in the plane of x and y, and tensors are listed as xx, yy, zz, yz, xz and xy. The elastic dipole is minus the formation energy's slope in the strain, with the atoms' chemical potentials fixed. The relaxation volume is that energy's slope in the pressure, where 1 Å³ is 6.24 meV/GPa. It's the crystal's change of volume at a fixed number of sites. An atom's listed neighbours are only its nearest, and may leave out bonds that are over about a tenth longer. Under biaxial strain the crystal is a film on the named plane with a free face, and under uniaxial stress a bar along the named direction with free sides, both by linear elasticity.", "notes": [], "host_crystal": {"space_group": "Pm-3m", "a_b_c_Å": {"PBEsol": [2.976, 2.976, 2.976], "r²SCAN": [2.983, 2.983, 2.983], "RPBE": [3.021, 3.021, 3.021]}, "volume_per_atom_Å3": {"PBEsol": 13.18, "r²SCAN": 13.27, "RPBE": 13.79}, "bulk_modulus_GPa": {"PBEsol": 219, "r²SCAN": 221, "RPBE": 194}, "elastic_constants_in_PBEsol_GPa": {"C11": 337, "C12": 160, "C44": 136}}, "structure_in_PBEsol": {"point_group_within_0.04_Å": "m-3m", "in_words": "One Mn has 8 Ru at 2.56 Å, and lies on a site of Al, which in the perfect crystal has 8 neighbours at a mean 2.58 Å. The largest moments, in μB, are 2.39 on Mn.", "nearest_atoms_Å": ["Mn 0.00 0.00 0.00", "Ru -1.48 -1.48 -1.48", "Ru -1.48 -1.48 1.48", "Ru 1.48 -1.48 -1.48", "Ru 1.48 -1.48 1.48", "Ru -1.48 1.48 -1.48", "Ru 1.48 1.48 -1.48", "Ru -1.48 1.48 1.48", "Ru 1.48 1.48 1.48"]}, "change_in_the_cell's_moment_μB": {"PBEsol": 2.3, "r²SCAN": 1.9, "RPBE": 2.2}, "guest's_moment_μB": {"PBEsol": 2.4, "r²SCAN": 3.0, "RPBE": 2.6}, "Bader_charges_and_volumes_in_PBEsol": "Mn +0.59 e and 10.0 Å³; the perfect host's Al +1.95 e and 5.3 Å³; the perfect host's Ru -1.95 e and 21.1 Å³", "elastic_dipole_eV": {"PBEsol": [-1.7, -1.7, -1.7, 0.0, 0.0, 0.0], "r²SCAN": [-0.3, -0.3, -0.3, 0.0, 0.0, 0.0], "RPBE": [-1.0, -1.0, -1.0, 0.0, 0.0, 0.0]}, "relaxation_volume_Å3": {"PBEsol": -1.2, "r²SCAN": -0.2, "RPBE": -0.8}, "slopes_of_the_formation_energy": {"meV_per_%_of_biaxial_strain": {"(0 0 1)": {"PBEsol": 18, "r²SCAN": 4, "RPBE": 10}}, "meV_per_%_of_strain_under_uniaxial_stress": {"[1 0 0]": {"PBEsol": 6, "r²SCAN": 1, "RPBE": 4}}}, "agreement_of_the_methods": "Each of the defect's volumes and slopes has 3 methods. Of the 2 that aren't close to zero, they agree on every sign, and their range is a median 80% of the largest size.", "series_in_PBEsol": {"hydrostatic_pressure": {"volume_change_%": [-1.5, 0.0, 1.5], "pressure_GPa": [3.41, 0.0, -3.17], "defect": {"change_in_formation_energy_meV": [-25, 0, 25], "mean_distance_from_Mn_to_its_8_nearest_Ru_Å": [2.543, 2.556, 2.568]}}, "biaxial_strain_on_(0 0 1)": {"strain_%": [-2.0, -1.0, 0.0, 1.0, 2.0], "stress_GPa": [-7.35, -3.56, 0.0, 3.35, 6.53], "volume_change_per_unit_strain": 1.05, "defect": {"change_in_formation_energy_meV": [-37, -18, 0, 18, 37], "mean_distance_from_Mn_to_its_8_nearest_Ru_Å": [2.539, 2.547, 2.556, 2.564, 2.573]}}, "uniaxial_stress_along_[1 0 0]": {"strain_%": [-1.0, 0.0, 1.0], "stress_GPa": [-2.4, 0.0, 2.28], "volume_change_per_unit_strain": 0.36, "defect": {"change_in_formation_energy_meV": [-6, 0, 6], "mean_distance_from_Mn_to_its_8_nearest_Ru_Å": [2.553, 2.556, 2.558]}}}, "run_times": ["PBEsol relaxation, in the DFT code (128 atoms): 48 s on 32 vCPUs (AMD EPYC).", "PBEsol relaxation and search for lower states of the perfect supercell, in the DFT code (128 atoms): 69 s on 32 vCPUs (AMD EPYC).", "PBEsol relaxation and search for lower states, in the DFT code (128 atoms): 91 s on 32 vCPUs (AMD EPYC).", "PBEsol relaxations and searches for lower states under strain of the perfect supercell, in the DFT code, 3 runs (128 atoms): 167 to 805 s each on 32 vCPUs (AMD EPYC).", "PBEsol relaxations and searches for lower states under strain, in the DFT code, 3 runs (128 atoms): 217 to 812 s each on 32 vCPUs (AMD EPYC).", "r²SCAN relaxation and search for lower states of the perfect supercell, in the DFT code (128 atoms): 201 s on 32 vCPUs (AMD EPYC).", "r²SCAN relaxation and search for lower states, in the DFT code (128 atoms): 258 s on 32 vCPUs (AMD EPYC).", "RPBE relaxation and search for lower states of the perfect supercell, in the DFT code (128 atoms): 80 s on 32 vCPUs (AMD EPYC).", "RPBE relaxation and search for lower states, in the DFT code (128 atoms): 118 s on 32 vCPUs (AMD EPYC)."]}